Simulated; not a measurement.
{"formula": "LiMgCrF6", "space_group": "P-31c", "property": "band gap", "method": {"name": "HSE06, without phonons or spin–orbit coupling", "program": "dft", "known_error": "In our tests on 44 magnetic insulators of 3d metals, HSE06 missed the measured gap, mostly an edge of absorption, by 0.7 eV on average, and was usually too wide."}, "notes": ["HSE06's band edges were sought on its k-mesh, at points where the ground state's bands lie at or near their edges, and where its own levels pointed to a narrower gap. So a place that symmetry doesn't fix is usually taken from those bands, and is only rough.", "Excitations within a partly filled d shell can absorb light far below this gap.", "Coordinates of k are in the reciprocal axes of the conventional cell.", "The remaining notes are on the crystal's structure and ground state.", "r²SCAN+U can choose the wrong magnetic order, or give one to a crystal that really has none."], "caution": "The crystal's structure or ground state is in some doubt; see the notes after the results.", "values": {"band_gap_eV": 5.97, "gap_type": "direct", "valence_top_at": "near k = (0.47, −0.24, 0.29)", "conduction_bottom_at": "near k = (0.47, −0.24, 0.29)", "least_direct_gap_eV": 5.97, "sizes_of_the_largest_moments_within_atomic_spheres_μB": {"Cr": 2.43}}, "structure": {"cell": {"a": 4.92, "c": 8.858}, "sites": [["Li", "2c", "1/3", "2/3", 0.25], ["Mg", "2b", 0, 0, 0], ["Cr", "2d", "2/3", "1/3", 0.25], ["F", "12i", 0.0121, 0.3414, 0.63]], "relaxed_in": "r²SCAN+U (U = 1 eV on Cr)", "starting_structure": "a guess, made by putting other elements into another crystal's structure, and relaxing or resizing it with learned potentials"}, "ground_state": {"method": "r²SCAN+U", "program": "dft", "energy_above_hull_meV_per_atom": 11, "band_gap_eV": 4.2, "magnetic_order": "ferromagnetic", "kind_of_order_is_decided_in_this_method": false}, "notes_on_the_results": {"notes": ["Both edges belong to the majority spin.", "The valence bands are as high at a point near k = (0.54, −0.07, 0.28), to within 0.01 eV.", "The remaining notes are on the crystal's structure and ground state.", "The crystal lies 11 meV per atom above another structure of this formula, one from our own calculations in space group P4_2nm.", "The magnetic order is undecided, since the lowest states are too close to rank with confidence."]}, "run_times": {"this_property": ["HSE06 single point with band energies (18 atoms, 48 k-points, bands at 6 k-points, spin-polarised): 51 s on 16 vCPUs (Intel Xeon)."]}}